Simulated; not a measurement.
{"formula": "SiAs4Se8", "space_group": "F-43m", "property": "self-trapping of a carrier as a small polaron", "of": {"carrier": "electron"}, "method": {"name": "r²SCAN+rVV10 supercell at one k-point, searched from several distortions in PBEsol, with the carrier's self-interaction avoided by taking its energy from an orbital of the distorted, neutral cell and its forces from a run with a twentieth of it", "program": "VASP 6.6.1, with our DFT code for the permittivities", "known_error": "In 34 cases in oxides and halides, of which only three were free holes, it agreed with measurement on whether a carrier traps itself."}, "notes": ["A starting distortion around a single atom was calculated for As, and for no other element."], "caution": "The crystal's structure or ground state is in some doubt; see the notes after the results.", "structure": {"cell": {"a": 10.911}, "sites": [["Si", "4a", 0, 0, 0], ["As", "16e", 0.3853, 0.3853, 0.3853], ["Se", "16e", 0.1207, 0.1207, 0.1207], ["Se", "16e", 0.6193, 0.6193, 0.6193]], "relaxed_in": "r²SCAN+rVV10", "starting_structure": "a calculated one from the Open Quantum Materials Database"}, "values": {"trapping_energy_eV": 0.0}, "ground_state": {"method": "r²SCAN+rVV10", "program": "our DFT code", "energy_above_hull_meV_per_atom": 49, "magnetic_order": "none"}, "notes_on_the_results": {"notes": ["The supercell has 52 atoms, and its images lie 10.9 Å apart. In that cell, at one mean-value k-point, away from Γ, VASP relaxed two starting distortions with PBEsol, in which none bound the electron, and then the likeliest of them with r²SCAN+rVV10. In r²SCAN+rVV10, at that k-point, the undistorted cell's lowest empty orbital is 53% on Se, 40% on As and 6% on Si, counting only what lies within spheres about the atoms, which would miss much of it if it is s-like.", "No self-trapped electron was found. From the likeliest starting structure it spread too far to count as localised in both functionals, even when the forces that it exerts on the atoms were artificially increased. So the trapping energy is given as 0. A large polaron, wider than the cell, isn't ruled out.", "The remaining notes are on the crystal's structure and ground state.", "At its size, the gap in r²SCAN+rVV10 is typically 20 to 40% too narrow, by our tests, and can be under half the real one."]}, "run_times": {"this_property": ["Our DFT code, r²SCAN single point, 2 runs (13 atoms): 17 s (5×5×5 k-mesh) and 18 s (3×3×3 k-mesh) on 4 vCPUs (Intel Xeon Platinum 8259CL).", "Our DFT code, r²SCAN single point with band energies, 2 runs (13 atoms, 4×4×4 k-mesh): 17 s (bands at 21 k-points) and 30 s (bands at 34 k-points) on 4 vCPUs.", "Our DFT code, r²SCAN DFPT Γ-point phonons, permittivity and Born charges with their ground state (13 atoms, 4×4×4 k-mesh, 6×6×6 k-mesh for the density and further k-points of its own for the field's response): 80 s on 16 vCPUs (AMD EPYC)."]}}